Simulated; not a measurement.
{"formula": "HgBeTe2", "space_group": "I-42d", "property": "Seebeck coefficient against doping and temperature", "of": {"carriers": "holes"}, "method": {"name": "Boltzmann equation at a constant relaxation time, on r²SCAN's bands with spin–orbit coupling and without rVV10", "program": "The DFT code and BoltzTraP2 26.3.1"}, "notes": ["BoltzTraP2 interpolated the bands from 245 k-points that symmetry leaves distinct, and misses further points near the edges by about 2 meV.", "Each mass is that of one parabolic band with as many holes and the same conductivity or Seebeck coefficient.", "The values without an axis are for grains of all orientations side by side.", "While one sign of carrier conducts, the coefficient depends on how the relaxation time changes with energy, and not on its length. The second set of values has scattering in proportion to the density of states, which in doped crystals missed measurements by more, nearly always falling short, and sometimes had the wrong sign.", "The highest power factor is sought among the dopings of 10¹⁷ to 10²¹ per cm³ that give the coefficient the carriers' own sign, and leave the Fermi level within 0.5 eV of the gap.", "Doping only moves the Fermi level in the static crystal's bands, which is crude at 10²¹ per cm³. Phonon drag and polarons are left out, and whether the crystal can be so doped or so heated isn't calculated.", "The remaining notes are on the crystal's structure and ground state.", "The gap in r²SCAN+rVV10 is typically 20 to 30% too narrow, by our tests.", "With spin–orbit coupling a gap in r²SCAN+rVV10 is usually too narrow, so it needn't be nearer the real one than the gap without."], "caution": "Some of these results are doubtful; see the notes after them.", "values": {"net_doping_per_cm3": [1e+18, 1e+19, 1e+20, 1e+21], "seebeck_coefficient_microvolt_per_K": {"300 K": [440, 251, 95, 30], "600 K": [542, 346, 167, 59], "900 K": [600, 408, 220, 86]}, "seebeck_coefficient_with_scattering_by_density_of_states_microvolt_per_K": {"300 K": [356, 180, 54, 6], "600 K": [468, 275, 107, 13], "900 K": [526, 332, 149, 24]}, "seebeck_coefficient_by_axis_microvolt_per_K": {"a": {"300 K": [446, 254, 95, 30], "600 K": [544, 347, 167, 58], "900 K": [598, 408, 220, 85]}, "c": {"300 K": [430, 244, 96, 30], "600 K": [540, 345, 167, 60], "900 K": [603, 408, 221, 88]}}, "conductivity_over_relaxation_time_1e18_per_ohm_m_s": {"300 K": [0.062, 0.62, 5.9, 42], "600 K": [0.058, 0.58, 5.5, 41], "900 K": [0.054, 0.53, 5.1, 40]}, "conductivity_over_relaxation_time_by_axis_1e18_per_ohm_m_s": {"a": {"300 K": [0.061, 0.61, 6.0, 42], "600 K": [0.058, 0.58, 5.6, 41], "900 K": [0.054, 0.54, 5.2, 40]}, "c": {"300 K": [0.065, 0.63, 5.8, 42], "600 K": [0.058, 0.58, 5.5, 41], "900 K": [0.053, 0.53, 5.1, 40]}}, "undoped_seebeck_coefficient_microvolt_per_K": {"600 K": -176, "900 K": -139}, "undoped_seebeck_coefficient_with_scattering_by_density_of_states_microvolt_per_K": {"600 K": 242, "900 K": 170}, "undoped_seebeck_coefficient_by_axis_microvolt_per_K": {"a": {"600 K": -371, "900 K": -280}, "c": {"600 K": 683, "900 K": 476}}, "undoped_conductivity_over_relaxation_time_1e18_per_ohm_m_s": {"600 K": 5.8e-05, "900 K": 0.0058}, "undoped_conductivity_over_relaxation_time_by_axis_1e18_per_ohm_m_s": {"a": {"600 K": 7.1e-05, "900 K": 0.007}, "c": {"600 K": 3.2e-05, "900 K": 0.0032}}, "undoped_carriers_of_each_sign_per_cm3": {"600 K": 440000000000000.0, "900 K": 4.7e+16}, "fermi_level_below_the_valence_band_top_eV": {"300 K": [-0.06, 0.01, 0.11, 0.4], "600 K": [-0.18, -0.06, 0.09, 0.39], "900 K": [-0.34, -0.16, 0.04, 0.37]}, "conductivity_mass_in_electron_masses": {"300 K": [0.45, 0.46, 0.48, 0.67], "600 K": [0.48, 0.49, 0.51, 0.68], "900 K": [0.53, 0.53, 0.55, 0.71]}, "seebeck_mass_in_electron_masses": {"300 K": [0.66, 0.68, 0.73, 0.99], "600 K": [0.73, 0.74, 0.77, 1.0], "900 K": [0.79, 0.79, 0.82, 1.0]}, "highest_power_factor_over_relaxation_time_1e10_W_per_m_K2_s": {"300 K": 5.5, "600 K": 16, "900 K": 31}, "doping_at_that_power_factor_per_cm3": {"300 K": 5e+19, "600 K": 2e+20, "900 K": 5e+20}, "seebeck_coefficient_at_that_power_factor_microvolt_per_K": {"300 K": 130, "600 K": 122, "900 K": 121}, "gap_of_these_bands_eV": 1.2}, "structure": {"cell": {"a": 6.127, "c": 11.804}, "sites": [["Hg", "4a", 0, 0, 0], ["Be", "4b", 0, 0, 0.5], ["Te", "8d", 0.3021, 0.25, 0.125]], "relaxed_in": "r²SCAN+rVV10", "starting_structure": "a calculated one from the Alexandria database"}, "ground_state": {"method": "r²SCAN+rVV10", "program": "dft", "energy_above_hull_meV_per_atom": 13, "magnetic_order": "none"}, "notes_on_the_results": {"notes": ["The bands have a gap of 1.20 eV, against a gap of 1.48 eV without spin–orbit coupling.", "Within 0.3 eV of their top, the valence bands have maxima at Γ (one valley) and at Γ (one valley, 0.03 eV lower).", "The undoped values hang on the gap, and the coefficient above all on the assumption that electrons and holes have the same relaxation time. At 600 and 900 K the two sets disagree even in its sign, so the bands alone don't settle it. At 600 and 900 K they hold only for a perfect crystal, since a real one's defects can outnumber so few carriers. At 600 K the coefficient can be tens of μV/K off, since the sums count no state over 18 kT from the Fermi level. At 300 K the gap is too wide for the sums to give them."], "on_the_method": {"known_error": "In our only tests with gaps over 1 eV in r²SCAN, on three oxides and TiCoSb, whose gaps reach 2.2 eV, it fell short of all 14 measured coefficients, typically by a third."}}, "run_times": {"this_property": ["r²SCAN single point, 2 runs (8 atoms): 9 s (75 k-points) and 15 s (200 k-points) on 4 vCPUs (AMD EPYC).", "r²SCAN single point with band energies, 2 runs (8 atoms, 75 k-points): 14 s (bands at 50 k-points) and 14 s (bands at 19 k-points) on 4 vCPUs (AMD EPYC).", "r²SCAN+SOC single point with band energies, 4 runs (8 atoms, 75 k-points): from 13 s (bands at 16 k-points) to 50 s (bands at 133 k-points) on 16 vCPUs (AMD EPYC), summing to 2.0 min.", "BoltzTraP2, band interpolation and Boltzmann transport (8 atoms, 12 bands, 245 irreducible k-points): 12 s on 4 vCPUs (AMD EPYC).", "BoltzTraP2, band interpolation and search for valleys (8 atoms, 12 bands, 245 irreducible k-points): 12 s on 4 vCPUs (AMD EPYC).", "Together these used 37 vCPU-minutes."]}}